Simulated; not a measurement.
{"formula": "MgTe2O5", "space_group": "Pbcn", "property": "relaxed structure and ground state", "method": {"name": "r²SCAN", "program": "dft", "spin_orbit_shift_from": {"band gap": "r²SCAN+SOC", "formation energy": "r²SCAN+SOC"}, "in_general": "The crystal is relaxed with density functional theory in a plane-wave PAW code, using r²SCAN, a meta-GGA functional, with spin. DFT starts from a learned potential's guess (PET-MAD or PET-OMat) where that lies near the starting structure, and from the starting structure too where the guess goes far. A few collinear magnetic orders are tried wherever a moment survives, and the relaxation keeps the starting symmetry unless such an order lowers it. All this is at 0 K, for perfectly ordered crystals, without zero-point energy, spin–orbit coupling, a Hubbard U or long-range dispersion forces."}, "values": {"volume_Å3_per_atom": 14.59, "density_g_per_cm3": 5.11, "formation_energy_eV_per_atom": -1.603, "cohesive_energy_eV_per_atom": 4.16, "band_gap_eV": 2.74, "least_direct_gap_eV": 2.74, "formation_energy_with_spin_orbit_eV_per_atom": -1.589, "band_gap_with_spin_orbit_eV": 2.69, "magnetic_order": "none"}, "structure": {"cell": {"a": 7.291, "b": 10.697, "c": 5.988}, "sites": [["Mg", "4c", 0, 0.0574, 0.25], ["Te", "8d", 0.1347, 0.3455, 0.009], ["O", "4c", 0, 0.4372, 0.25], ["O", "8d", 0.1485, 0.066, 0.5504], ["O", "8d", 0.1897, 0.2051, 0.1832]], "relaxed_in": "r²SCAN", "starting_structure": "a measured one from the Crystallography Open Database", "before_relaxation": {"space_group": "Pbcn", "cell": {"a": 7.239, "b": 10.658, "c": 5.988}, "sites": [["Mg", "4c", 0, 0.0567, 0.25], ["Te", "8d", 0.1334, 0.3454, 0.01], ["O", "4c", 0, 0.4375, 0.25], ["O", "8d", 0.1494, 0.0658, 0.5487], ["O", "8d", 0.1906, 0.2054, 0.1816]]}}, "measured": ["Measured at 295 K: a = 7.239 Å, b = 10.658 Å and c = 5.988 Å (Weil, Acta Crystallographica E, 2005; COD 2207243). The relaxed volume is 1.1% larger. In the measured cell, the relaxed fractional coordinates put every atom within 0.02 Å of its measured place."], "notes_on_the_results": {"notes": ["Relaxed MgTe₂O₅: space group Pbcn, 32 atoms in the primitive cell, 14.59 Å³ per atom, 5.11 g/cm³", "Neighbours: Mg has 6 O (2 at 2.08, 2 at 2.10 and 2 at 2.14 Å) [MgO₆ octahedron, angles 78 to 105°]. Te has 4 O (3 at 1.86 to 2.00 and 1 at 2.40 Å). O1 has 2 Te at 2.00 Å (121° apart). O2 has 1 Te at 1.86 Å and 2 Mg at 2.08 and 2.10 Å. O3 has 2 Te at 1.87 and 2.40 Å and 1 Mg at 2.14 Å. The shortest Mg–Mg distance is 3.24 Å.", "Formation energy: −1.603 eV per atom, from hcp Mg (space group P6_3/mmc), trigonal Te (space group P3_121) and O₂ molecules.", "Magnetism: no moments survive from a start with parallel spins.", "Band gap (r²SCAN): 2.74 eV, direct, at Γ.", "Band gap in r²SCAN, with spin–orbit coupling: 2.69 eV, against 2.74 eV without it. With it the gap is direct, or nearly so.", "In r²SCAN the coupling raises the formation energy by 0.014 eV per atom, to −1.589."]}, "run_times": {"this_calculation": ["The learned potential PET-MAD, first guess at the structure, which DFT may not use (32 atoms): 9 s on 4 vCPUs (AMD EPYC).", "r²SCAN single point, 2 runs (32 atoms): 13 s (18 k-points) and 31 s (24 k-points, spin-polarised) on 4 vCPUs (AMD EPYC).", "r²SCAN single point (32 atoms, 80 k-points): 8 s on 16 vCPUs (AMD EPYC).", "r²SCAN relaxation (32 atoms, 24 k-points, 7 steps): 25 s on 16 vCPUs (Intel Xeon).", "r²SCAN single point with band energies (32 atoms, 24 k-points, bands at 57 k-points): 12 s on 16 vCPUs (AMD EPYC).", "r²SCAN single point with band energies (32 atoms, 24 k-points, bands at 4 k-points): 11 s on 4 vCPUs (AMD EPYC).", "r²SCAN+SOC single point with band energies (32 atoms, 18 k-points, bands at 12 k-points): 18 s on 16 vCPUs (AMD EPYC).", "Together these used 21 vCPU-minutes."]}}